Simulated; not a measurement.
{"formula": "LuH3", "space_group": "P-3c1", "property": "Bader charges", "method": {"name": "r²SCAN, with Bader's analysis of the density", "program": "our DFT code", "known_error": "In our tests on over 100 crystals, our DFT code's and VASP's mean charges of an element differed by 0.01 e in the median, and by about 0.3 e at most, in perchlorates, where our DFT code's match a calculation with all the electrons."}, "notes": ["A Bader charge is not an oxidation state: in a salt it's usually smaller, and in an alloy it also counts how the atoms share the space.", "Our own script averages the atoms' charges, and gives any maximum of the density on a bond between two like atoms of a non-metal or metalloid to those atoms.", "Electrons between the atoms, as in an electride, count as an atom's unless the density has a maximum there."], "caution": "The crystal's structure or ground state is in some doubt; see the notes after the results.", "structure": {"cell": {"a": 6.101, "c": 6.387}, "sites": [["Lu", "6f", 0.3381, 0, 0.25], ["H", "2a", 0, 0, 0.25], ["H", "4d", "1/3", "2/3", 0.1883], ["H", "12g", 0.0345, 0.3546, 0.9104]], "relaxed_in": "r²SCAN", "starting_structure": "a calculated one from the Materials Project"}, "values": {"mean_charges_e": {"Lu": 1.91, "H": -0.64}, "mean_basin_volumes_Å3": {"Lu": 12.8, "H": 7.2}}, "ground_state": {"method": "r²SCAN", "program": "our DFT code", "energy_above_hull_meV_per_atom": 0, "magnetic_order": "none"}, "notes_on_the_results": {"notes": ["The remaining notes are on the crystal's structure and ground state.", "The ground state's bands, in r²SCAN, touch or overlap only slightly, and that functional can close a real gap."]}, "run_times": {"this_property": ["Our DFT code, r²SCAN single point with Bader charges (24 atoms, 486 k-points): 8 s on 16 vCPUs (AMD EPYC)."]}}